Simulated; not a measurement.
{"formula": "Sc2CrFe5B2", "space_group": "P42_12", "property": "magnetic ground state among collinear orders", "method": {"name": "r²SCAN", "program": "dft", "known_error": "On metals of V to Ni other than oxides and halides in our tests, it told rightly whether a magnet has a net moment or is an antiferromagnet in 82 of 96, made strong magnets' net moments 14% too large on average, and gave moments to 13 of 22 that have no magnetic order. Its competing phases and elements may have used any of our builds. Put on one zero, their energies agreed within 0.13 meV per atom in nine of ten, but about one magnetic run in fifty ended in another state."}, "notes": ["The moments are spins alone, and a site's is that within a sphere whose radius is about 0.4 of its atom's shortest bond.", "A label such as Fe1 counts that element's sites, in the structure's order.", "r²SCAN puts the magnetic metals Cr, Fe and Co too low in energy beside many of their compounds, so one that has been made can seem unstable, most of all where that element is among its competing phases.", "Plain r²SCAN's moments in the antiferromagnetic metals that we tested were about right where the measured ones are large, but 1 to 2 μB too high where those are about 2 μB or less. Plain r²SCAN also gives moments, small or large, to many metals that have no magnetic order."], "caution": "Some of these results are doubtful; see the notes after them.", "values": {"magnetic_order": "antiferromagnetic", "kind_of_order_is_decided_in_this_method": false, "net_moment_μB_per_formula_unit": 0.0, "site_moments_μB": {"Cr": [2.46, -2.46], "Fe1": [1.6, -1.6], "Fe2": [2.42, -2.42]}, "list_of_orders": [{"order": "the ground state's order (spins opposed in half of the Cr–Fe2 pairs at 2.54 Å, none of the Fe1–Fe2 pairs at 2.62 Å and all of the Cr–Cr pairs at 6.39 Å)", "energy_meV_per_magnetic_atom": -63}, {"order": "spins opposed in half of the Cr–Fe2 pairs at 2.54 Å, none of the Fe1–Fe2 pairs at 2.62 Å and none of the Cr–Cr pairs at 6.39 Å", "energy_meV_per_magnetic_atom": -62}, {"order": "Cr opposed to Fe (spins opposed in all of the Cr–Fe2 pairs at 2.54 Å, none of the Fe1–Fe2 pairs at 2.62 Å and none of the Cr–Cr pairs at 6.39 Å)", "energy_meV_per_magnetic_atom": -46}, {"order": "parallel spins (0.6 μB on Cr)", "energy_meV_per_magnetic_atom": 0}]}, "structure": {"cell": {"a": 9.035, "c": 2.966}, "sites": [["Sc", "4e", 0.1718, 0.1718, 0], ["Cr", "2c", 0, 0.5, 0.047], ["Fe", "2b", 0, 0, 0.5], ["Fe", "8g", 0.0677, 0.7179, 0.4879], ["B", "4e", 0.379, 0.379, 0]], "relaxed_in": "r²SCAN", "starting_structure": "a calculated one from the Alexandria database"}, "ground_state": {"method": "r²SCAN", "program": "dft", "energy_above_hull_meV_per_atom": 219}, "notes_on_the_results": {"notes": ["By their coarse meshes of k-points, the list's energies can be several meV off.", "The crystal's relaxation began in space group P4/mbm with 20 atoms in the primitive cell, and didn't keep that symmetry.", "The magnetic order is undecided, since the lowest states are too close to rank with confidence. One of them has a net moment of 0.9 μB per formula unit, and the values are for another. Spins are opposed in all of the Cr–Fe2 pairs at 2.44 Å and in none of the Fe1–Fe2 pairs at 2.62 Å.", "This is the lowest state found from 69 collinear starts. The list's distances and energies, per Cr or Fe atom, are from rougher runs with fewer k-points, on one structure from earlier in the search, far from the final one. With the two compared states relaxed and with the full k-points, this state lies 30 meV per Cr or Fe atom below the state that parallel spins led to. Some spins of a parallel start turned over by themselves, so there is no relaxed parallel state to compare with. One of the rougher runs did end with its spins parallel on Fe2 with Fe1 opposed (0.2 μB on Cr), at −19.0 on the list's scale. The list leaves out further states, from −43 up."]}}